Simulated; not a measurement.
{"formula": "La2Cu2Au3", "space_group": "Cmcm", "property": "plasma frequency and Fermi velocity", "method": {"name": "r²SCAN", "program": "The DFT code and BoltzTraP2 26.3.1", "known_error": "In our tests on 28 metals, its plasma frequencies missed the measured ones by 13% in the median and were mostly too high, most of all in the magnets Fe and FeSn, at 1.7 and 2.6 times the measured."}, "notes": ["BoltzTraP2 interpolated the bands from 2248 irreducible k-points. The sums over the Fermi surface are at 300 K, without spin–orbit coupling. The plasma frequency is Drude's, unscreened. All electrons are taken to have one mean free path λ, which isn't calculated. Correlations that make electrons heavier are left out."], "structure": {"cell": {"a": 4.199, "b": 19.538, "c": 7.434}, "sites": [["La", "4c", 0, 0.062, 0.25], ["La", "4c", 0, 0.8354, 0.25], ["Cu", "8f", 0, 0.3056, 0.5537], ["Au", "4c", 0, 0.2203, 0.25], ["Au", "8f", 0, 0.4336, 0.0601]], "relaxed_in": "r²SCAN", "starting_structure": "a calculated one from the Alexandria database"}, "values": {"plasma_frequency_eV": 3.41, "rms_fermi_velocity_1e5_m_per_s": 4.0, "resistivity_times_mean_free_path_1e-16_ohm_m2": 18.0, "lowest_plasma_frequency_eV": 2.92, "highest_plasma_frequency_eV": 3.72, "resistivity_times_mean_free_path_along_best_axis_1e-16_ohm_m2": 15.3, "resistivity_times_mean_free_path_along_worst_axis_1e-16_ohm_m2": 23.2}, "ground_state": {"method": "r²SCAN", "program": "dft", "energy_above_hull_meV_per_atom": 43, "magnetic_order": "none"}, "notes_on_the_results": {"notes": ["The plasma frequency is 3.72 eV along a, 3.53 along c and 2.92 along b, with a root mean square of 3.41. On their own k-mesh, these sums have 0.61 states per eV and atom at the Fermi level.", "The resistivity times λ is 15.3 × 10⁻¹⁶ Ω m² along a, 17.1 along c and 23.2 along b, with a harmonic mean of 18.0."]}, "run_times": {"this_property": ["r²SCAN single point with band energies, 12 runs (14 atoms, 144 k-points): from 17 s (bands at 62 k-points) to 1.9 min (bands at 320 k-points) on 16 vCPUs, summing to 11 min.", "BoltzTraP2, band interpolation and Boltzmann transport, 5 runs (14 atoms, 9 bands): from 3 s (62 irreducible k-points) to 29 s (2,248 irreducible k-points) on 4 vCPUs, summing to 44 s.", "Together these used 2.9 vCPU-hours."]}}